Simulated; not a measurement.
{"formula": "Y5CN4", "space_group": "R-3m", "property": "phonon-limited electrical resistivity", "method": {"name": "An attempt at harmonic phonons and their coupling to each spin's electrons by linear response in PBEsol, without spin–orbit coupling", "program": "dft", "known_error": "It leaves out magnons and disorder of the spins, and in our tests it gave 0.24 to 0.79 times the measured resistivities of seven magnets that are ordered at 300 K, and Fe's current a polarisation of 21%, against 77% measured in a film (arXiv:2412.20531)."}, "notes": ["It's in PBEsol since we don't run r²SCAN's linear response on magnets.", "The remaining notes are on the crystal's structure and ground state.", "r²SCAN can give a metal moments that are too large, or that the real one lacks, and can choose the wrong order."], "caution": "The crystal's structure or ground state is in some doubt; see the notes after the results.", "structure": {"cell": {"a": 3.475, "c": 43.175}, "sites": [["Y", "3a", 0, 0, 0], ["Y", "6c", 0, 0, 0.2026], ["Y", "6c", 0, 0, 0.3987], ["C", "3b", 0, 0, 0.5], ["N", "6c", 0, 0, 0.0979], ["N", "6c", 0, 0, 0.3007]], "relaxed_in": "r²SCAN", "starting_structure": "a calculated one from the Alexandria database"}, "values": {"resistivity_300K_microohm_cm": null}, "ground_state": {"method": "r²SCAN", "program": "dft", "energy_above_hull_meV_per_atom": 93, "magnetic_order": "antiferromagnetic", "kind_of_order_is_decided_in_this_method": false}, "notes_on_the_results": {"notes": ["No value is given. PBEsol loses its moments, so the response would be of another state than the ground state's. Either state may be the real one.", "The remaining notes are on the crystal's structure and ground state.", "The magnetic order is undecided, since the lowest states are too close to rank with confidence."]}, "run_times": {"this_property": ["PBEsol single point, 2 runs (20 atoms): 7 s (49 k-points, spin-polarised) and 29 s (400 k-points) on 4 vCPUs.", "PBEsol single point (20 atoms, 400 k-points, spin-polarised): 18 s on 16 vCPUs (Intel Xeon).", "PBEsol relaxation (20 atoms, 121 k-points, spin-polarised, 5 steps): 12 s on 16 vCPUs (AMD EPYC).", "Together these used 10 vCPU-minutes."]}}